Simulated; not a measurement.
{"film": "amorphous In–Ga–Sn–Zn oxide (In:Ga:Sn:Zn = 2:1:1:2)", "defect": "one added H", "series": "Added H atoms in amorphous In–Ga–Sn–Zn oxide (In:Ga:Sn:Zn = 2:1:1:2), from site to site", "method": "Plane-wave PAW DFT in our DFT code, at the one k-point (¼, ¼, ¼) and at the film's own fixed lattice. r²SCAN found the structures, with the middle of a smooth cutoff at 330 eV in the searches and then at 540 eV. HSE06, DD-PBE0 and HISS are single points at those structures, at 510 eV. DD-PBE0 has 1/ε∞ = 0.259 of exact exchange, by the film's calculated ε∞, and HISS is a double range-separated hybrid. An even number of electrons was relaxed without spin, and then tested for a lower magnetic state in r²SCAN, but in the hybrids only at saddles with a narrow gap. \"HSE06, relaxed\" is no single point, but has each structure converged again in HSE06. At each charge DFT relaxed starting structures about the site, and for a full shell that stayed there a learned potential proposed more. The lowest form at the site was taken, which needn't be the lowest in the cell. Where hops were searched, it then settled, step by step, into any lower minimum that it reaches with its electrons kept, either over less than 0.2 eV or, if that minimum is no hop away, by a way no higher than its lowest hop. Values are for the settled form unless they say otherwise. H was searched throughout one sphere, of radius 3.5 Å about an O, so its forms lie at different places. At +1 it's a hydroxyl. At −1 it was searched as H⁻ on metal, and separately as a hydroxyl beside two electrons that metals trap within 4.2 Å of the H, and a level takes the lower of those in each method unless it says otherwise. That second search mostly began by drawing two metals together as the O between them made way, or by making room for a lone pair on any Sn, Sb or Ge. It had no learned potential, hops or settling, so how fast its form arises is unknown, and charge 0 wasn't started from it. A hop moves an O or H by over 1.5 Å to another site, or changes what an H is bonded to. It keeps any trapped electrons at every minimum and saddle on its way, and in r²SCAN has a barrier back of at least 0.15 eV. Its barrier is r²SCAN's highest saddle over the start, with no zero-point energy or correction for images. Where it has several, those within 0.1 eV of that one were tested too, and some lower ones, as where its prefactor is large. Its rate adds the waiting time over any of them that lengthens the wait by a quarter or more in some method. An untested one may still be the slowest. A rate is along that one way, and counts no time in any minimum but the start. A hop's end may fall further. A single hop may be undone, so these aren't the activation energies of diffusion. Climbing-image nudged elastic bands (NEBs) ran towards the likeliest neighbouring minima. A saddle was sought at each hump, and any that converged was relaxed down both sides, until saddles, or NEBs with no hump, joined the two ends, or a few rounds had run. The lowest hops found are given, with each sort of end in turn. Rates are from harmonic transition-state theory with quantum modes and no thermal expansion, times Skodje and Truhlar's tunnelling factor for a parabolic barrier. A prefactor is one saddle's rate divided by exp(−barrier/kT), so it includes the zero-point energy, which the barrier leaves out. Every method's rate has r²SCAN's prefactor, in which any other mode within 15 cm⁻¹ of zero counts as 15. The modes are the whole cell's, at the lower cutoff. Structures and charges are r²SCAN's. A metal counts as bonded to O and to H within 2.65 and 2.45 Å for In, 2.35 and 2.2 Å for Ga, 2.6 and 2.35 Å for Sn and 2.5 and 2.25 Å for Zn. A bond to O is broken or made if it passes that by 0.15 Å on both sides. Coordinates are in Å from the O, the vacant site, the H or the middle of two H.", "film's_making": "The film is modelled by 6 cubic and periodic cells of 145 atoms, with no surface and no hydrogen of their own. They're fully oxidised (In at +3, Ga at +3, Sn at +4, Zn at +2), so no cation dopes them, and they have no carriers. A learned potential cooled each from a melt, at 30 K/ps from 1,900 to 700 K, at no pressure. Its cations began mixed at random, and cells so small can't show whether they would separate. 1 more of this film's cells was dropped for beginning to crystallise. r²SCAN relaxed the cells to zero pressure, though a cube keeps a shear stress, mostly of 1 to 2 GPa, and aged them: it put a vacancy (neutral, and +2) or a proton at each O, or a hydride beside each metal atom, relaxed, undid that and relaxed again, and kept forms that were over 0.04 eV lower with no O–O or metal–metal bond. A wider search can still find lower ones. A sputtered or ALD film isn't made so, and its structure may differ.", "known_errors": "A random sample of defects was repeated, across some tens of amorphous oxides of In or Sn with various other cations. At the same structures, 55 r²SCAN barriers differed in VASP by 0.04 eV (root mean square; 5% of their mean). Against the RPA at the same structures, 227 barriers differed by 14% of their mean in r²SCAN, 8% in HSE06, 7% in DD-PBE0 and 18% in HISS (root mean squares). On average r²SCAN's were 7% lower, and HISS's 7% higher. The following tests are of the same methods in amorphous In–Ga–Zn oxides, and not in this film. At 34 sites r²SCAN's search was repeated with twice the effort and another seed. Of their 50 lowest barriers, 37 stayed within 0.05 eV. The rest moved by a median of 24%, and three several-fold, mostly as the defect began in another form. At the full cutoff and with opposite finite differences, 12 hops' r²SCAN prefactors moved by 0.08 of a decade (root mean square; 20%), but the harmonic approximation itself wasn't tested. Converged again in cells eight times as large, in r²SCAN at the lower cutoff, 61 barriers moved by 0.10 eV (root mean square; 12% of their mean), and most where the defect rearranges the film widely. Nine more had saddles whose filled level lay over r²SCAN's conduction edge or within 0.3 eV of it, and at least four of those ionised. Even with their electrons kept at the defect, the nine fell by 25% on average (17% in HSE06 at those structures), and two by over 75%. ", "lab_check": "Nothing that this method gives for defects in this film has been checked against measurements. Against six measured amorphous oxides with Sn or Mg, HSE06's gaps were on average 31% too narrow, and HISS's and DD-PBE0's 12 and 15% off (root mean squares). What follows is of the same method in oxides of In, Ga and Zn alone. We found no measurement of single hops in a film, or of H⁻'s, so only H⁺'s long-range diffusion was tested. For H⁺ in crystalline In₂O₃, HSE06's diffusivity at 450 °C was 6 times the measured one, within our bar of 30 times, but its activation energy was 44% (0.21 eV) too high, which misses our bar of 25%. In amorphous InGaZnO₄, HSE06's diffusivity (a geometric mean of eight cells) was off from four measured ones by a factor of 12 (from the logarithms' root mean square), within the bar of 30, being about 12 times too low at 100 °C and 19 times too high at 400. Its activation energy was 54% (0.44 eV) over the slope through those four, which misses the bar of 25%, and the other methods' were 46 to 68% over. The search was widened after the first comparison, in which HSE06 had a factor of 14 and 61%. The four are from one study, by way of a later paper's figure, of films rich in H whose ratio we took to be 1:1:1, and don't lie on one line: deuterium's slope up to 200 °C is 0.89 eV, and H's from 300 °C is 1.29. In crystalline ZnO, where we set no bar as measured slopes disagree, HSE06's diffusivity at 300 °C was about 85 times two measured ones, which traps may lower. Models of films' anneals and transistors' drift that were built on like calculations have missed their tests against measurements.", "cell": {"atoms": "In20 Ga10 Sn10 Zn20 O85", "side_Å": 12.21, "film's_density_g/cm³": 6.36}, "site": "cell 6, site 81, an O that was chosen at random, apart from its cell's others", "charges": [{"charge": "+1", "start": {"hydrogen_is": "a hydroxyl", "hydrogen": [{"nearest_O_Å": 1.044, "next_O_Å": 1.44, "between_those_O_Å": 2.49, "nearest_O's_metals": "Ga at 1.91 Å (5 O), In at 2.08 Å (5 O)", "Bader_charge_e": 0.64}]}, "search": "17 relaxations at neighbouring places, 29 NEBs and 33 saddles", "hops": [{"hop": "the proton moves to another O", "saddles_on_the_way": 3, "H_moves_Å": [2.64], "film's_change": {"furthest_move": "Zn by 1.20 Å", "move_over_0.5_Å": "2 Zn and 3 O", "bonds_broken": "2 Zn–O", "bonds_made": "1 In–O, 1 Sn–O and 2 Zn–O"}, "saddle": {"its_unstable_mode_moves_most": "H", "hydrogen": [{"nearest_O_Å": 1.2, "next_O_Å": 1.27, "between_those_O_Å": 2.43, "nearest_O's_metals": "Sn at 2.10 Å (6 O), Zn at 2.12 Å (4 O), In at 2.16 Å (4 O)", "Bader_charge_e": 0.62}], "atoms_within_3.5_Å_of_the_moving_H_xyz": "H 0.00 0.00 0.00; O 0.76 0.59 -0.72; O -0.68 -0.94 0.51; Zn 0.46 -1.17 -1.89; Zn 1.15 -2.03 0.91; In -2.51 -0.46 -0.47; Sn 2.41 1.07 0.48; O -1.37 -0.96 -2.31; O 2.37 -0.66 1.51; O -2.42 1.60 0.16; Ga -1.15 -1.40 2.34; O 1.62 -2.31 -0.89; O 1.25 1.83 1.97; In 0.32 2.19 -2.10; O -2.28 0.20 2.40", "imaginary_wavenumber_cm⁻¹": 934}, "end": {"hydrogen_is": "a hydroxyl", "hydrogen": [{"nearest_O_Å": 0.984, "next_O_Å": 2.0, "between_those_O_Å": 2.79, "nearest_O's_metals": "Sn at 2.17 Å (6 O), Zn at 2.18 Å (4 O), In at 2.20 Å (4 O)", "Bader_charge_e": 0.61}]}, "end_over_the_start_eV": {"r²SCAN": 0.45, "HSE06": 0.38, "DD-PBE0": 0.36, "HISS": 0.17, "HSE06, relaxed": 0.38}, "barrier_eV": {"r²SCAN": 0.61, "HSE06": 0.56, "DD-PBE0": 0.55, "HISS": 0.42, "HSE06, relaxed": 0.57}, "barrier's_range_across_methods": {"eV": 0.19, "percent_of_their_mean": 34}, "repeats": [{"method": "Exact exchange with RPA correlation in our DFT code, on r²SCAN's orbitals, with a screening cutoff of 200 eV and at the same k-point and structures. The program warns of so coarse a mesh, but in one InGaZnO₄ cell a 2×2×2 one moved a level and two barriers by under 0.01 eV (about 1% of a barrier).", "barrier_eV": 0.64}], "zero-point_change_eV": -0.03, "other_saddles_that_slow_it": [{"over_r²SCAN's_highest_eV": {"r²SCAN": -0.15, "HSE06": -0.18, "DD-PBE0": -0.18, "HISS": -0.17}, "imaginary_wavenumber_cm⁻¹": 45, "zero-point_change_eV": 0.07, "prefactor_THz": {"100 °C": 0.36, "250 °C": 0.63, "400 °C": 0.86}}, {"over_r²SCAN's_highest_eV": {"r²SCAN": -0.18, "HSE06": -0.13, "DD-PBE0": -0.12, "HISS": -0.02}, "imaginary_wavenumber_cm⁻¹": 201, "zero-point_change_eV": 0.01, "prefactor_THz": {"100 °C": 5.4, "250 °C": 7.8, "400 °C": 9.8}}], "rates": {"100 °C": {"prefactor_THz": 13.0, "log10_of_the_rate_per_second": {"r²SCAN": 4.8, "HSE06": 5.5, "DD-PBE0": 5.6, "HISS": 7.0, "HSE06, relaxed": 5.3}, "range_in_decades": 2.2, "H's_rate_over_D's": 2.7}, "250 °C": {"prefactor_THz": 7.2, "log10_of_the_rate_per_second": {"r²SCAN": 6.9, "HSE06": 7.3, "DD-PBE0": 7.4, "HISS": 8.5, "HSE06, relaxed": 7.2}, "range_in_decades": 1.6, "H's_rate_over_D's": 1.8}, "400 °C": {"prefactor_THz": 5.4, "log10_of_the_rate_per_second": {"r²SCAN": 8.0, "HSE06": 8.4, "DD-PBE0": 8.5, "HISS": 9.3, "HSE06, relaxed": 8.3}, "range_in_decades": 1.3, "H's_rate_over_D's": 1.5}}, "notes": ["Its rates, and H's over D's (in r²SCAN), count the other saddles given too, while the barrier and the prefactor beside them are those of r²SCAN's highest alone. A height over it is from single points at both saddles, as the search left them, with spin tested only at a narrow gap. Relaxed HSE06 takes HSE06's."]}, {"hop": "the proton moves to another O", "saddles_on_the_way": 3, "at_the_highest": "a rearrangement on the way", "H_moves_Å": [1.02], "film's_change": {"furthest_move": "O by 1.52 Å", "move_over_0.5_Å": "6 O and 2 Zn", "bonds_broken": "3 In–O, 1 Ga–O and 3 Zn–O", "bonds_made": "3 In–O and 2 Zn–O"}, "saddle": {"its_unstable_mode_moves_most": "O", "hydrogen": [{"nearest_O_Å": 1.023, "next_O_Å": 1.58, "between_those_O_Å": 2.6, "nearest_O's_metals": "Ga at 1.86 Å (4 O), Zn at 2.27 Å (5 O), In at 2.27 Å (6 O)", "Bader_charge_e": 0.63}], "moving_O's_metals": "Zn at 1.84 Å (4 O), Sn at 2.00 Å (6 O), In at 2.50 Å (6 O)", "atoms_within_3.5_Å_of_the_moving_O_xyz": "O 0.00 0.00 0.00; Zn -0.98 -0.05 -1.56; Sn 1.65 1.09 -0.28; O 2.14 -0.35 1.20; In 0.42 -0.62 2.38; In 1.45 -2.26 0.06; O -0.27 -2.32 1.35; O -2.61 -0.64 -0.26; Ga -1.96 -2.08 0.70; O 0.77 2.02 -2.04; O 0.83 2.83 0.58; O 0.48 -0.67 -2.89; Zn -2.85 0.93 0.91; O -1.72 0.08 2.69; O 2.93 0.42 -1.66; O 0.79 1.32 3.02; Zn -0.30 2.66 2.13", "imaginary_wavenumber_cm⁻¹": 127}, "end": {"hydrogen_is": "a hydroxyl", "hydrogen": [{"nearest_O_Å": 1.023, "next_O_Å": 1.57, "between_those_O_Å": 2.59, "nearest_O's_metals": "Ga at 1.86 Å (4 O), Zn at 2.24 Å (6 O), In at 2.27 Å (6 O)", "Bader_charge_e": 0.63}]}, "end_over_the_start_eV": {"r²SCAN": 0.28, "HSE06": 0.08, "DD-PBE0": 0.05, "HISS": -0.23, "HSE06, relaxed": 0.11}, "barrier_eV": {"r²SCAN": 0.68, "HSE06": 0.54, "DD-PBE0": 0.52, "HISS": 0.28, "HSE06, relaxed": 0.56}, "barrier's_range_across_methods": {"eV": 0.4, "percent_of_their_mean": 78}, "zero-point_change_eV": 0.1, "rates": {"100 °C": {"prefactor_THz": 0.12, "log10_of_the_rate_per_second": {"r²SCAN": 1.9, "HSE06": 3.8, "DD-PBE0": 4.1, "HISS": 7.3, "HSE06, relaxed": 3.5}, "range_in_decades": 5.4, "H's_rate_over_D's": 0.9}, "250 °C": {"prefactor_THz": 0.23, "log10_of_the_rate_per_second": {"r²SCAN": 4.8, "HSE06": 6.2, "DD-PBE0": 6.4, "HISS": 8.7, "HSE06, relaxed": 6.0}, "range_in_decades": 3.9, "H's_rate_over_D's": 0.9}, "400 °C": {"prefactor_THz": 0.3, "log10_of_the_rate_per_second": {"r²SCAN": 6.4, "HSE06": 7.4, "DD-PBE0": 7.6, "HISS": 9.4, "HSE06, relaxed": 7.3}, "range_in_decades": 3.0, "H's_rate_over_D's": 0.9}}}, {"hop": "the proton moves to another O", "saddles_on_the_way": 3, "H_moves_Å": [3.32], "film's_change": {"furthest_move": "Zn by 1.31 Å", "move_over_0.5_Å": "2 Zn, 1 In and 3 O", "bonds_broken": "1 In–O and 2 Zn–O", "bonds_made": "2 In–O and 2 Zn–O"}, "saddle": {"its_unstable_mode_moves_most": "H", "hydrogen": [{"nearest_O_Å": 1.212, "next_O_Å": 1.3, "between_those_O_Å": 2.5, "nearest_O's_metals": "Ga at 1.93 Å (5 O), In at 2.15 Å (5 O), Zn at 2.23 Å (4 O)", "Bader_charge_e": 0.61}], "atoms_within_3.5_Å_of_the_moving_H_xyz": "H 0.00 0.00 0.00; O 0.34 -1.16 0.10; O -0.58 1.15 -0.15; O -0.98 -0.06 2.18; In -1.34 -1.68 -1.15; Ga 0.10 -1.68 1.94; Sn -0.69 1.87 1.76; O 2.41 0.30 -1.44; In -2.05 1.59 -1.68; Zn 2.32 -2.13 0.41; O -2.88 -1.34 0.24; O 0.06 -1.50 -2.83; Zn 1.89 -1.38 -2.28; O -0.21 1.43 -3.00; O 2.59 1.53 1.49", "imaginary_wavenumber_cm⁻¹": 1087}, "end": {"hydrogen_is": "a hydroxyl", "hydrogen": [{"nearest_O_Å": 0.978, "next_O_Å": 2.22, "between_those_O_Å": 3.14, "nearest_O's_metals": "Sn at 2.10 Å (5 O), In at 2.23 Å (6 O)", "Bader_charge_e": 0.6}]}, "end_over_the_start_eV": {"r²SCAN": 0.3, "HSE06": 0.18, "DD-PBE0": 0.16, "HISS": -0.08, "HSE06, relaxed": 0.19}, "barrier_eV": {"r²SCAN": 0.75, "HSE06": 0.65, "DD-PBE0": 0.64, "HISS": 0.47, "HSE06, relaxed": 0.65}, "barrier's_range_across_methods": {"eV": 0.28, "percent_of_their_mean": 45}, "zero-point_change_eV": -0.02, "other_saddles_that_slow_it": [{"over_r²SCAN's_highest_eV": {"r²SCAN": -0.3, "HSE06": -0.26, "DD-PBE0": -0.26, "HISS": -0.22}, "imaginary_wavenumber_cm⁻¹": 45, "zero-point_change_eV": 0.07, "prefactor_THz": {"100 °C": 0.36, "250 °C": 0.63, "400 °C": 0.86}}, {"over_r²SCAN's_highest_eV": {"r²SCAN": -0.32, "HSE06": -0.21, "DD-PBE0": -0.21, "HISS": -0.07}, "imaginary_wavenumber_cm⁻¹": 201, "zero-point_change_eV": 0.01, "prefactor_THz": {"100 °C": 5.4, "250 °C": 7.8, "400 °C": 9.8}}], "rates": {"100 °C": {"prefactor_THz": 28.0, "log10_of_the_rate_per_second": {"r²SCAN": 3.3, "HSE06": 4.7, "DD-PBE0": 4.8, "HISS": 6.8, "HSE06, relaxed": 4.6}, "range_in_decades": 3.6, "H's_rate_over_D's": 4.0}, "250 °C": {"prefactor_THz": 13.0, "log10_of_the_rate_per_second": {"r²SCAN": 5.9, "HSE06": 6.9, "DD-PBE0": 7.0, "HISS": 8.4, "HSE06, relaxed": 6.8}, "range_in_decades": 2.5, "H's_rate_over_D's": 2.4}, "400 °C": {"prefactor_THz": 9.8, "log10_of_the_rate_per_second": {"r²SCAN": 7.3, "HSE06": 8.1, "DD-PBE0": 8.2, "HISS": 9.3, "HSE06, relaxed": 8.1}, "range_in_decades": 1.9, "H's_rate_over_D's": 1.9}}, "notes": ["Its rates, and H's over D's (in r²SCAN), count the other saddles given too, while the barrier and the prefactor beside them are those of r²SCAN's highest alone. A height over it is from single points at both saddles, as the search left them, with spin tested only at a narrow gap. Relaxed HSE06 takes HSE06's."]}]}, {"charge": "−1", "start": {"hydrogen_is": "H on metal", "hydrogen": [{"nearest_O_Å": 2.282, "its_metals": "Zn at 1.69 Å (3 O), In at 1.80 Å (4 O)", "Bader_charge_e": -0.44}]}, "search": "22 relaxations at neighbouring places, 17 NEBs and 22 saddles", "ionising": "It can give electrons to the conduction band, as it becomes a hydroxyl. In r²SCAN the lowest such way found has its top 0.81 eV over the start. That is only an upper bound, and has no rate, since the band lies well over its true edge at this k-point.", "hops": [{"hop": "H moves among the metals", "saddles_on_the_way": 1, "H_moves_Å": [2.67], "film's_change": {"furthest_move": "O by 0.53 Å", "move_over_0.5_Å": "1 O", "bonds_made": "1 Zn–O"}, "saddle": {"its_unstable_mode_moves_most": "H", "hydrogen": [{"nearest_O_Å": 2.132, "its_metals": "Ga at 1.64 Å (4 O), In at 2.03 Å (5 O), Zn at 2.14 Å (4 O)", "Bader_charge_e": -0.47}], "atoms_within_3.5_Å_of_the_moving_H_xyz": "H 0.00 0.00 0.00; Ga 0.29 0.71 -1.45; In -1.50 1.07 0.84; O 0.04 -0.14 2.13; Zn 1.83 0.28 1.08; O 2.06 -0.22 -0.81; O -1.38 1.56 -1.20; O -2.17 -1.02 0.84; Zn -0.64 -1.94 1.67; O 0.05 -0.86 -2.50; In 1.03 -2.18 -1.12; O -0.64 2.72 1.87; O 1.02 -3.12 0.79; O 1.31 1.43 -2.82; O 2.32 2.11 1.41; O -1.11 -2.93 -1.51", "imaginary_wavenumber_cm⁻¹": 226}, "end": {"hydrogen_is": "H on metal", "hydrogen": [{"nearest_O_Å": 2.36, "its_metals": "Ga at 1.63 Å (4 O), Zn at 2.01 Å (4 O), In at 2.13 Å (5 O)", "Bader_charge_e": -0.46}]}, "end_over_the_start_eV": {"r²SCAN": 0.22, "HSE06": 0.3, "DD-PBE0": 0.31, "HISS": 0.45, "HSE06, relaxed": 0.31}, "barrier_eV": {"r²SCAN": 0.62, "HSE06": 0.74, "DD-PBE0": 0.75, "HISS": 0.95, "HSE06, relaxed": 0.74}, "barrier's_range_across_methods": {"eV": 0.33, "percent_of_their_mean": 43}, "repeats": [{"method": "Exact exchange with RPA correlation in our DFT code, on r²SCAN's orbitals, with a screening cutoff of 200 eV and at the same k-point and structures. The program warns of so coarse a mesh, but in one InGaZnO₄ cell a 2×2×2 one moved a level and two barriers by under 0.01 eV (about 1% of a barrier).", "barrier_eV": 0.7}], "zero-point_change_eV": -0.07, "rates": {"100 °C": {"prefactor_THz": 61.0, "log10_of_the_rate_per_second": {"r²SCAN": 5.3, "HSE06": 3.8, "DD-PBE0": 3.6, "HISS": 0.9, "HSE06, relaxed": 3.8}, "range_in_decades": 4.5, "H's_rate_over_D's": 1.3}, "250 °C": {"prefactor_THz": 44.0, "log10_of_the_rate_per_second": {"r²SCAN": 7.6, "HSE06": 6.5, "DD-PBE0": 6.4, "HISS": 4.4, "HSE06, relaxed": 6.6}, "range_in_decades": 3.2, "H's_rate_over_D's": 1.2}, "400 °C": {"prefactor_THz": 39.0, "log10_of_the_rate_per_second": {"r²SCAN": 8.9, "HSE06": 8.1, "DD-PBE0": 8.0, "HISS": 6.4, "HSE06, relaxed": 8.1}, "range_in_decades": 2.5, "H's_rate_over_D's": 1.2}}}, {"hop": "from H on metal to a hydroxyl", "saddles_on_the_way": 1, "H_moves_Å": [3.46], "film's_change": {"furthest_move": "O by 0.65 Å", "move_over_0.5_Å": "1 O"}, "saddle": {"its_unstable_mode_moves_most": "H", "hydrogen": [{"nearest_O_Å": 1.436, "next_O_Å": 2.63, "between_those_O_Å": 3.04, "nearest_O's_metals": "Zn at 1.95 Å (4 O), Sn at 1.98 Å (5 O), In at 2.42 Å (5 O)", "its_metals": "Zn at 1.71 Å (3 O), In at 1.93 Å (5 O)", "Bader_charge_e": -0.07}], "atoms_within_3.5_Å_of_the_moving_H_xyz": "H 0.00 0.00 0.00; O 0.64 -1.27 -0.16; Zn -1.50 0.69 0.45; In 0.13 0.35 -1.89; O -2.22 -1.13 0.84; Sn -0.83 -2.51 0.32; Zn 2.37 -1.10 0.72; O 2.15 1.49 1.00; O -0.81 2.54 1.10; Zn 1.04 2.84 0.32; O -1.98 -0.44 -2.40; O 0.99 2.56 -1.58; O 1.76 -0.59 -2.79; O -0.28 -2.40 2.33; O -3.08 1.62 -0.06", "imaginary_wavenumber_cm⁻¹": 1138}, "end": {"hydrogen_is": "a hydroxyl", "hydrogen": [{"nearest_O_Å": 0.983, "next_O_Å": 1.93, "between_those_O_Å": 2.54, "nearest_O's_metals": "Zn at 2.00 Å (4 O), Sn at 2.05 Å (5 O)", "Bader_charge_e": 0.6}], "trapped_electrons": {"of_the_highest_filled_level": "In with 4 O has 24% (and gains 0.72 e), Zn with 3 O has 14% (and gains 0.26 e)", "closest_of_those_metals": "In–Zn at 2.64 Å, against 3.19 in the perfect film"}}, "end_over_the_start_eV": {"r²SCAN": 0.13, "HSE06": 0.08, "DD-PBE0": 0.11, "HISS": 0.29, "HSE06, relaxed": 0.06}, "barrier_eV": {"r²SCAN": 0.99, "HSE06": 1.1, "DD-PBE0": 1.12, "HISS": 1.33, "HSE06, relaxed": 1.09}, "barrier's_range_across_methods": {"eV": 0.34, "percent_of_their_mean": 30}, "zero-point_change_eV": -0.09, "rates": {"100 °C": {"prefactor_THz": 180.0, "log10_of_the_rate_per_second": {"HSE06": -0.6, "DD-PBE0": -0.9, "HISS": -3.8, "HSE06, relaxed": -0.5}, "range_in_decades": 3.3, "H's_rate_over_D's": 3.6}, "250 °C": {"prefactor_THz": 61.0, "log10_of_the_rate_per_second": {"HSE06": 3.2, "DD-PBE0": 3.0, "HISS": 0.9, "HSE06, relaxed": 3.3}, "range_in_decades": 2.3, "H's_rate_over_D's": 2.2}, "400 °C": {"prefactor_THz": 40.0, "log10_of_the_rate_per_second": {"HSE06": 5.4, "DD-PBE0": 5.2, "HISS": 3.6, "HSE06, relaxed": 5.4}, "range_in_decades": 1.8, "H's_rate_over_D's": 1.8}}, "notes": ["At the saddle, in r²SCAN, the highest filled level lies over the conduction edge or within 0.3 eV of it, so in a larger cell the band may take its electrons.", "At the end, in r²SCAN, the highest filled level lies over the conduction edge or within 0.3 eV of it, so in a larger cell the band may take its electrons."]}]}], "note_on_the_runs": "A run of rough relaxations has up to four, with the time of all and the steps of the longest.", "run_times": ["rough r²SCAN relaxations of a search, in our DFT code, 11 runs (146 atoms): 314 to 1,856 s each on 4 vCPUs (AMD EPYC, Intel Xeon).", "rough r²SCAN bands, with their saddles and descents, in our DFT code, 46 runs (146 atoms): 277 to 6,053 s each on 4 vCPUs (AMD EPYC, Intel Xeon).", "r²SCAN saddle search and single point, in our DFT code, 6 runs (146 atoms): 150 to 598 s each on 8 vCPUs (AMD EPYC, Intel Xeon).", "single points in HSE06, DD-PBE0, HISS, with the search for lower states, in our DFT code, 10 runs (146 atoms): 36 to 91 s each on one H100.", "HSE06 saddle search and single point, in our DFT code, 5 runs (146 atoms): 26 to 42 s each on one H100.", "r²SCAN relaxation and single point, in our DFT code, 5 runs (146 atoms): 189 to 338 s each on 8 vCPUs (AMD EPYC, Intel Xeon).", "HSE06 relaxation and single point, in our DFT code, 5 runs (146 atoms): 22 to 27 s each on one H100.", "the whole cell's rough r²SCAN force constants, by finite differences, in our DFT code, 11 runs (146 atoms): 131 to 168 s each on one H100.", "single point with r²SCAN, then the RPA, in our DFT code, 4 runs (146 atoms): 65 to 69 s each on one H100.", "single points in r²SCAN, HSE06, DD-PBE0, HISS, with the search for lower states, in our DFT code, 7 runs (146 atoms): 39 to 57 s each on one H100."]}